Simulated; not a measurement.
{"formula": "CsOsH2Br8", "space_group": "P-1", "property": "magnetic ground state among collinear orders", "method": {"name": "r²SCAN+rVV10", "program": "dft", "known_error": "On insulators without a U in our tests, it told rightly whether a magnet has a net moment or is an antiferromagnet in 124 of 135, missed measured ordered moments by 0.4 μB on average, and gave an order to 9 of 22 that really have none. Its competing phases and elements may have used any of our builds. Put on one zero, their energies agreed within 0.13 meV per atom in nine of ten, but about one magnetic run in fifty ended in another state."}, "notes": ["The moments are spins alone, and a site's is that within a sphere whose radius is about 0.4 of its atom's shortest bond. That holds only a third to three quarters of a 4d or 5d ion's spin.", "A label such as Br1 counts that element's sites, in the structure's order.", "The values with spin–orbit coupling rest on a further run, with no atom moved and the spins started along c. All the others leave it out.", "Without a U, the gap in r²SCAN+rVV10 of a compound with moments on an open d shell can be several times too narrow.", "With spin–orbit coupling a gap in r²SCAN+rVV10 is usually too narrow, so it needn't be nearer the real one than the gap without.", "The magnetic orders were compared without spin–orbit coupling, which is strong on Os, and can change which is lowest."], "caution": "Some of these results are doubtful; see the notes after them.", "values": {"magnetic_order": "antiferromagnetic", "kind_of_order_is_decided_in_this_method": true, "net_moment_μB_per_formula_unit": 0.0, "site_moments_μB": {"Os": [1.64, -1.64], "Br1": [0.12, -0.12], "Br2": [0.09, -0.09], "Br3": [0.04, -0.04]}, "with_spin_orbit": {"sizes_of_spin_moments_μB": {"Os": 1.55}}, "without_it_on_the_same_k_points": {"sizes_of_spin_moments_μB": {"Os": 1.64}}, "list_of_orders": [{"order": "the ground state's order (spins opposed in none of the Os–Os pairs at 6.56 Å, all at 6.58 Å, all at 6.60 Å and all at 9.18 Å)", "energy_meV_per_magnetic_atom": -26}, {"order": "spins opposed in none of the Os–Os pairs at 6.56 Å, all at 6.58 Å, all at 6.60 Å and none at 9.18 Å", "energy_meV_per_magnetic_atom": -25}, {"order": "spins opposed in all of the Os–Os pairs at 6.56 Å, all at 6.58 Å, none at 6.60 Å and all at 9.18 Å", "energy_meV_per_magnetic_atom": -23}, {"order": "spins opposed in all of the Os–Os pairs at 6.56 Å, all at 6.58 Å, none at 6.60 Å and none at 9.18 Å", "energy_meV_per_magnetic_atom": -21}, {"order": "parallel spins", "energy_meV_per_magnetic_atom": 0}]}, "structure": {"cell": {"a": 6.557, "b": 6.576, "c": 9.179, "alpha": 77.98, "beta": 83.99, "gamma": 60.37}, "sites": [["Cs", "1a", 0, 0, 0], ["Os", "1g", 0, 0.5, 0.5], ["H", "2i", 0.3316, 0.3906, 0.1484], ["Br", "2i", -0.0011, 0.7682, 0.649], ["Br", "2i", 0.3046, 0.155, 0.6617], ["Br", "2i", 0.3146, 0.5417, 0.3404], ["Br", "2i", 0.3405, 0.3288, 0.0012]], "relaxed_in": "r²SCAN+rVV10", "starting_structure": "a calculated one from the Alexandria database"}, "ground_state": {"method": "r²SCAN+rVV10", "program": "dft", "energy_above_hull_meV_per_atom": 4}, "notes_on_the_results": {"notes": ["By their coarse meshes of k-points, the list's energies can be several meV off.", "Spins are parallel out to 6.56 Å, and opposed in all of the Os–Os pairs at 6.58 Å and in all at 6.60 Å. The spins form alternating (011) layers, 5.2 Å apart. With its spins parallel, the net moment is 3.00 μB per formula unit, which counts the spin outside the spheres too.", "This is the lowest state found from 13 collinear starts. The list's distances and energies, per Os, are from rougher runs with fewer k-points, on the structure relaxed from parallel spins. With the full k-points, and relaxed only where that promised a gain, this state lies 26 meV per Os below parallel spins. Relaxing this order promised next to no gain, so its structure is the one to which the parallel start relaxed. The list leaves out further states, from −18.2 up."]}}